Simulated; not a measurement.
{"formula": "(H3O)(HF)3F", "space_group": "P-1", "property": "refractive index and optical absorption", "method": {"name": "r²SCAN+rVV10 by independent particles, moved to HSE06's gap, without excitons, local fields, phonons or spin–orbit coupling", "program": "dft", "known_error": "In our tests on three crystals of molecules or rare-gas atoms the refractive index was 6 to 9% too high, partly because their relaxed cells are denser than the measured ones."}, "notes": ["The onsets rest on HSE06's gap, which is too narrow in such crystals, and leave out excitons, which lower a real edge and so take back much of that error, or reverse it. In our two tests, that gap lay 0.3 and 0.4 eV above the measured edge of absorption.", "The remaining notes are on the crystal's structure and ground state.", "In a crystal of molecules, the gap in r²SCAN+rVV10 was typically 35 to 45% narrower than by G₀W₀ in our tests."], "values": {"refractive_index_at_long_wavelengths": 1.35, "electronic_permittivity": 1.81, "refractive_index_at_589_nm": 1.35, "refractive_index_at_589_nm_by_polarisation": {"at 38° from b": 1.31, "at 52° from b": 1.35, "at 31° from c": 1.4}, "birefringence_at_long_wavelengths": 0.092, "birefringence_at_589_nm": 0.093, "abbe_number": 130, "onset_of_direct_absorption_at_1_per_μm_eV": 10.1, "onset_above_band_gap_eV": 0.28, "onset_of_direct_absorption_at_10_per_μm_eV": 10.63, "direct_absorption_at_589_nm_per_μm": 0, "efficiency_of_an_ideal_solar_cell_0.5_μm_thick_by_direct_absorption_percent": 0.0}, "structure": {"cell": {"a": 5.374, "b": 6.049, "c": 6.731, "alpha": 101.04, "beta": 114.83, "gamma": 106.97}, "sites": [["O", "2i", 0.1044, 0.1596, 0.3952], ["H", "2i", 0.0737, 0.2713, 0.503], ["H", "2i", 0.0994, 0.9739, 0.74], ["H", "2i", 0.1044, 0.6794, 0.2479], ["H", "2i", 0.2246, 0.2583, 0.3363], ["H", "2i", 0.3774, 0.8117, 0.104], ["H", "2i", 0.4138, 0.3113, 0.1152], ["F", "2i", 0.03, 0.5964, 0.3351], ["F", "2i", 0.1966, 0.8152, 0.1173], ["F", "2i", 0.3849, 0.1792, 0.9118], ["F", "2i", 0.4288, 0.4046, 0.2618]], "relaxed_in": "r²SCAN+rVV10", "starting_structure": "a calculated one from the Materials Project"}, "ground_state": {"method": "r²SCAN+rVV10", "program": "dft", "energy_above_hull_meV_per_atom": 0, "magnetic_order": "none"}, "notes_on_the_results": {"notes": ["Every transition is moved up by 1.56 eV, which makes the least direct gap 9.95 eV, as in HSE06. The band gap in HSE06 is 9.81 eV, and without phonons nothing is absorbed between the two.", "The transition across r²SCAN+rVV10's least direct gap, at Γ, is allowed: its Kane energy 2|p|²/m is 1.01 eV, as a mean over polarisations. That is summed over the 3 transitions within about 0.03 eV of the lowest.", "Some polarisation reaches 1 per μm at 9.99 eV, and at 10.31 eV all of them do, a spread of 0.32 eV. The first polarisation lies at 31° from b and the last at 45° from c, 77° apart.", "Up to 17 eV, the mean ε₂, smoothed by 0.1 eV, has a peak of 1.2 at 16.4 eV."]}, "run_times": {"this_property": ["HSE06 single point with band energies (22 atoms, 36 k-points, bands at 7 k-points): 11 s on 16 vCPUs (AMD EPYC).", "r²SCAN+rVV10 single point with independent-particle optics (22 atoms, 100 k-points, 50-point k-mesh for the optics, 96 bands, k·p interpolation between the k-points): 26 s on 16 vCPUs (AMD EPYC).", "r²SCAN+rVV10 single point with independent-particle optics (22 atoms, 100 k-points, 1 k-point for the optics, 41 empty bands): 11 s on 16 vCPUs (AMD EPYC).", "Together these used 13 vCPU-minutes."]}}